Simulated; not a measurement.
{"material": "amorphous B₀.₆Al₀.₄O₁.₅ on SiGe", "family": "amorphous insulators on silicon, germanium and other cubic channels", "design": {"channel": "SiGe", "host": "B", "guest": "Al", "share": 0.4, "nitrogen": 0}, "what": "one periodic stack of amorphous B₀.₆Al₀.₄O₁.₅ and SiGe(001), with two interfaces", "formula": "Al24B36Ge44O106Si44", "method": "A stack is periodic, with two abrupt interfaces on SiGe(001), and has no native oxide, interlayer, hydrogen or fixed charge. The insulator has just enough extra anions to take the electrons of the faces' cut bonds. The channel is an unstrained, ordered cell of eight atoms, and not a random alloy. The insulator was melted and quenched between the faces by the learned potential PET-MAD, with every mass set to 25 u, under restraints that keep the channel whole, its back bonds free of anions, the anions apart and the film unpolarised. Then r²SCAN relaxed it for up to about eight steps at one k-point, with the channel's inner planes held, and lined up the two sides by the potentials at their atoms. The insulator's edges are medians over 6 cells of the glass alone, which PET-MAD quenched and r²SCAN relaxed. They are from PBE0 with 1/ε∞ of exact exchange, in one snapshot of PET-MAD's zero-point and 300 K vibrations. The channel's edges are HSE06's at r²SCAN's lattice, with the valence edge raised as spin–orbit coupling raises r²SCAN's. The code is our DFT code, but for the channel's lattice and spin–orbit shift and the glass's ε∞, which are VASP's.", "check_against_measurements": {"summary": "This method failed its check, against internal photoemission from one group on 12 channels and photoemission from seven groups on silicon. Between channels, a change in the insulator's conduction edge over the channel's valence edge was 0.68 eV off (root mean square), where 0.5 was allowed and predicting no change gives 0.70. A change of insulator was 0.69 eV off for electrons, against 0.64, and 0.87 for holes, against 0.92. Without silica, both were about twice as far off as predicting no change. Against internal photoemission, the conduction edges of insulators other than silica lay 0.5 eV too low on silicon, on average, and 0.5 eV too high on germanium. Barriers for holes were 0.7 eV too high on average, and Al₂O₃'s and HfO₂'s on silicon 0.9 to 2.3 eV too high. Nine of the alloy channels weren't compared, SiGe among them. The channel's gap, which the barrier for electrons subtracts, is unchecked, as are the density, the permittivity and the bonds.", "properties": {}}, "caveats": ["The potential feels no long-range field, and it sets where the ions near the interface end up, and so the interface's dipole. Melting eight pairs again in r²SCAN moved their mean barriers by up to 0.7 eV, and the standard errors leave that out.", "A stack has a gap if r²SCAN gives it over 0.3 eV at its one k-point. The others are averaged in, and the mean is unsound if they are the majority.", "By our own rule, a cell is partly crystallised if its cations' strongest Bragg peak is over half a perfect crystal's. Glassy ones have 0.15 to 0.4 of it, and some lie between.", "The hybrid's gaps of these glasses can miss those of real films by about 2 eV either way. Silica's is 9.9 eV against a measured 8.9 (Afanas'ev and Stesmans, 2000)."], "this_stack": {"electron_barrier_ev": 3.126, "hole_barrier_ev": 4.813, "r2scan_gap_at_one_k_point_ev": 0.623}, "mean_of_all_stacks": {"electron_barrier_ev": 3.58, "hole_barrier_ev": 4.359, "percent_with_a_gap": 90.0}, "partly_crystallised": false, "strongest_bragg_peak_of_the_cations": 0.149, "mean_atom_of_the_channel_faces": {"bonds_to_insulator_anions": 1.938, "bonds_to_insulator_cations": 0.0, "bonds_along_the_face": 0.0, "share_with_under_four_bonds": 0.062}, "largest_force_left_ev_angstrom": 0.241, "quench_ps": 13.8, "structure_from_learned_potential": {"lattice_angstrom": [[11.106, 0.0, 0.0], [0.0, 11.106, 0.0], [0.0, 0.0, 33.859]], "sites_fractional": [["Si", 0.0126, 0.996, 0.3977], ["Ge", 0.2137, 0.2012, 0.4117], ["Si", 0.0211, 0.5024, 0.4069], ["Ge", 0.2211, 0.7258, 0.4135], ["Si", 0.5261, 0.0219, 0.4101], ["Ge", 0.7411, 0.2272, 0.4032], ["Si", 0.4964, 0.4931, 0.4164], ["Ge", 0.7991, 0.7918, 0.4159], ["Si", 0.1231, 0.3607, 0.3689], ["Ge", 0.3775, 0.119, 0.3701], ["Si", 0.1332, 0.8648, 0.3644], ["Ge", 0.3765, 0.6168, 0.3736], ["Si", 0.618, 0.3798, 0.3708], ["Ge", 0.8816, 0.1198, 0.3621], ["Si", 0.6275, 0.871, 0.3735], ["Ge", 0.8806, 0.625, 0.372], ["Si", 0.0032, 0.2506, 0.3257], ["Ge", 0.253, 0.9989, 0.3269], ["Si", 0.0009, 0.7457, 0.3274], ["Ge", 0.248, 0.4969, 0.3298], ["Si", 0.5009, 0.2504, 0.3293], ["Ge", 0.7411, 0.9942, 0.3273], ["Si", 0.5027, 0.7453, 0.3318], ["Ge", 0.7461, 0.5031, 0.3301], ["Si", 0.1223, 0.125, 0.287], ["Ge", 0.3778, 0.375, 0.287], ["Si", 0.1223, 0.625, 0.287], ["Ge", 0.3778, 0.875, 0.287], ["Si", 0.6223, 0.125, 0.287], ["Ge", 0.8778, 0.375, 0.287], ["Si", 0.6223, 0.625, 0.287], ["Ge", 0.8778, 0.875, 0.287], ["Si", 0.0027, 0.0, 0.246], ["Ge", 0.2472, 0.25, 0.246], ["Si", 0.0027, 0.5, 0.246], ["Ge", 0.2472, 0.75, 0.246], ["Si", 0.5027, 0.0, 0.246], ["Ge", 0.7472, 0.25, 0.246], ["Si", 0.5027, 0.5, 0.246], ["Ge", 0.7472, 0.75, 0.246], ["Si", 0.1223, 0.375, 0.205], ["Ge", 0.3778, 0.125, 0.205], ["Si", 0.1223, 0.875, 0.205], ["Ge", 0.3778, 0.625, 0.205], ["Si", 0.6223, 0.375, 0.205], ["Ge", 0.8778, 0.125, 0.205], ["Si", 0.6223, 0.875, 0.205], ["Ge", 0.8778, 0.625, 0.205], ["Si", 0.0027, 0.25, 0.164], ["Ge", 0.2472, 0.0, 0.164], ["Si", 0.0027, 0.75, 0.164], ["Ge", 0.2472, 0.5, 0.164], ["Si", 0.5027, 0.25, 0.164], ["Ge", 0.7472, 0.0, 0.164], ["Si", 0.5027, 0.75, 0.164], ["Ge", 0.7472, 0.5, 0.164], ["Si", 0.1223, 0.125, 0.123], ["Ge", 0.3778, 0.375, 0.123], ["Si", 0.1223, 0.625, 0.123], ["Ge", 0.3778, 0.875, 0.123], ["Si", 0.6223, 0.125, 0.123], ["Ge", 0.8778, 0.375, 0.123], ["Si", 0.6223, 0.625, 0.123], ["Ge", 0.8778, 0.875, 0.123], ["Si", 0.0062, 0.9963, 0.0809], ["Ge", 0.2404, 0.2519, 0.0821], ["Si", 0.0001, 0.5026, 0.0822], ["Ge", 0.247, 0.7506, 0.0827], ["Si", 0.4963, 0.0098, 0.0817], ["Ge", 0.7479, 0.2492, 0.0798], ["Si", 0.508, 0.503, 0.0813], ["Ge", 0.7491, 0.7462, 0.0779], ["Si", 0.1021, 0.3651, 0.0427], ["Ge", 0.3735, 0.1398, 0.0388], ["Si", 0.1196, 0.863, 0.0391], ["Ge", 0.3848, 0.6345, 0.043], ["Si", 0.6202, 0.3769, 0.0379], ["Ge", 0.8914, 0.1286, 0.0405], ["Si", 0.6131, 0.8813, 0.0423], ["Ge", 0.8877, 0.6183, 0.0338], ["Si", 0.9832, 0.2412, 0.9852], ["Ge", 0.2551, 0.9881, 0.0014], ["Si", 0.0486, 0.7083, 0.9914], ["Ge", 0.2424, 0.4987, 0.0128], ["Si", 0.4534, 0.308, 0.9981], ["Ge", 0.7407, 0.0135, 0.0049], ["Si", 0.4707, 0.7866, 0.0], ["Ge", 0.7758, 0.464, 0.9914], ["O", 0.9901, 0.2455, 0.7355], ["O", 0.9234, 0.7336, 0.8085], ["O", 0.8673, 0.378, 0.5208], ["O", 0.8148, 0.4631, 0.6522], ["O", 0.3904, 0.3421, 0.5995], ["O", 0.9724, 0.1708, 0.6088], ["Al", 0.1273, 0.7029, 0.6987], ["B", 0.3153, 0.8323, 0.7523], ["Al", 0.7306, 0.9916, 0.7747], ["Al", 0.7618, 0.3035, 0.6501], ["O", 0.1948, 0.6499, 0.5521], ["O", 0.6218, 0.3331, 0.5263], ["O", 0.386, 0.7423, 0.7611], ["Al", 0.1064, 0.5156, 0.6338], ["Al", 0.4758, 0.992, 0.901], ["O", 0.7844, 0.0836, 0.8885], ["Al", 0.8762, 0.0164, 0.9254], ["O", 0.9612, 0.8936, 0.6215], ["B", 0.4495, 0.1906, 0.7313], ["B", 0.8265, 0.457, 0.6943], ["Al", 0.6946, 0.9984, 0.5472], ["B", 0.4015, 0.8138, 0.5568], ["B", 0.2942, 0.0564, 0.7565], ["O", 0.2583, 0.8016, 0.8657], ["B", 0.848, 0.8268, 0.8002], ["O", 0.0765, 0.4102, 0.6682], ["O", 0.5072, 0.7884, 0.8307], ["B", 0.6175, 0.9556, 0.6279], ["O", 0.4635, 0.8315, 0.9064], ["O", 0.485, 0.5476, 0.8161], ["O", 0.428, 0.8969, 0.6954], ["O", 0.8036, 0.253, 0.4536], ["O", 0.8829, 0.5379, 0.7156], ["Al", 0.3909, 0.2914, 0.4813], ["O", 0.3501, 0.0629, 0.8837], ["B", 0.3081, 0.9201, 0.6166], ["B", 0.0356, 0.7331, 0.7918], ["O", 0.9697, 0.9154, 0.9017], ["O", 0.6097, 0.6238, 0.5073], ["B", 0.8198, 0.8812, 0.4941], ["O", 0.6549, 0.9343, 0.6646], ["O", 0.1443, 0.1491, 0.9006], ["Al", 0.1115, 0.5118, 0.5582], ["O", 0.3852, 0.1455, 0.7607], ["B", 0.6191, 0.221, 0.5131], ["O", 0.6037, 0.9834, 0.8669], ["B", 0.315, 0.8756, 0.6863], ["O", 0.3644, 0.876, 0.9848], ["O", 0.2088, 0.7647, 0.4631], ["O", 0.5648, 0.6061, 0.438], ["O", 0.658, 0.7493, 0.9018], ["O", 0.5206, 0.1732, 0.4912], ["Al", 0.1292, 0.201, 0.7129], ["Al", 0.397, 0.7395, 0.866], ["B", 0.5, 0.6651, 0.5194], ["O", 0.6366, 0.1146, 0.4184], ["O", 0.9768, 0.1977, 0.8517], ["O", 0.8484, 0.7249, 0.6182], ["O", 0.6212, 0.6404, 0.772], ["O", 0.1249, 0.2401, 0.9691], ["Al", 0.8365, 0.877, 0.59], ["Al", 0.6378, 0.8241, 0.8573], ["O", 0.7165, 0.1447, 0.5192], ["O", 0.0959, 0.0906, 0.4229], ["O", 0.2399, 0.8167, 0.7151], ["O", 0.6004, 0.9046, 0.7556], ["O", 0.7286, 0.094, 0.7353], ["O", 0.2106, 0.336, 0.7167], ["O", 0.5011, 0.2487, 0.957], ["O", 0.4221, 0.5928, 0.8806], ["O", 0.126, 0.5963, 0.4168], ["B", 0.5682, 0.1445, 0.9621], ["B", 0.3355, 0.4508, 0.5994], ["O", 0.1816, 0.0307, 0.9569], ["O", 0.08, 0.3961, 0.527], ["Al", 0.831, 0.207, 0.7248], ["O", 0.7419, 0.84, 0.821], ["O", 0.2069, 0.4523, 0.597], ["O", 0.1533, 0.6072, 0.9842], ["O", 0.8661, 0.1881, 0.6686], ["B", 0.9436, 0.7867, 0.6403], ["O", 0.5685, 0.4376, 0.8693], ["O", 0.4498, 0.3961, 0.448], ["B", 0.9578, 0.3173, 0.7685], ["O", 0.8234, 0.0571, 0.5765], ["O", 0.4879, 0.3015, 0.7174], ["B", 0.5184, 0.0403, 0.4891], ["Al", 0.8376, 0.4046, 0.4696], ["O", 0.3649, 0.3202, 0.5305], ["Al", 0.8316, 0.2201, 0.8327], ["O", 0.0085, 0.7625, 0.9496], ["B", 0.4342, 0.0758, 0.5958], ["O", 0.1351, 0.7489, 0.8138], ["O", 0.8673, 0.912, 0.7727], ["O", 0.0088, 0.4225, 0.7778], ["O", 0.1836, 0.1234, 0.8398], ["Al", 0.0046, 0.5455, 0.7466], ["O", 0.7879, 0.7884, 0.4693], ["O", 0.9672, 0.4399, 0.4455], ["O", 0.4753, 0.9918, 0.4547], ["O", 0.9972, 0.7379, 0.6718], ["O", 0.8546, 0.266, 0.783], ["B", 0.5968, 0.5496, 0.7971], ["O", 0.3899, 0.5574, 0.6019], ["O", 0.5181, 0.0255, 0.6198], ["O", 0.2701, 0.2253, 0.4585], ["B", 0.5462, 0.2371, 0.6874], ["B", 0.4011, 0.277, 0.5653], ["O", 0.3189, 0.9423, 0.77], ["O", 0.7417, 0.5138, 0.5782], ["O", 0.8876, 0.3491, 0.9778], ["O", 0.2559, 0.9014, 0.6519], ["B", 0.6638, 0.4056, 0.8449], ["O", 0.9842, 0.2053, 0.511], ["O", 0.354, 0.814, 0.5983], ["O", 0.785, 0.2669, 0.595], ["O", 0.5401, 0.0433, 0.943], ["Al", 0.5324, 0.7682, 0.7783], ["O", 0.1915, 0.6473, 0.6452], ["Al", 0.2692, 0.7236, 0.5077], ["O", 0.6756, 0.9116, 0.5945], ["B", 0.2432, 0.1035, 0.8754], ["O", 0.7925, 0.9475, 0.9618], ["B", 0.0144, 0.8068, 0.911], ["O", 0.0461, 0.6997, 0.7524], ["O", 0.7994, 0.87, 0.5355], ["O", 0.5061, 0.1175, 0.7009], ["O", 0.396, 0.6329, 0.502], ["O", 0.7399, 0.3191, 0.8566], ["O", 0.9739, 0.1268, 0.948], ["O", 0.4995, 0.7439, 0.5521], ["B", 0.0838, 0.1625, 0.8614], ["B", 0.1505, 0.4265, 0.7003], ["B", 0.1493, 0.7636, 0.8545], ["O", 0.3242, 0.8551, 0.5305], ["B", 0.9866, 0.3224, 0.521], ["O", 0.6121, 0.2607, 0.6564], ["O", 0.1432, 0.5446, 0.7162], ["O", 0.7287, 0.5063, 0.464], ["B", 0.7074, 0.0519, 0.8602], ["Al", 0.7438, 0.3786, 0.5564], ["O", 0.5486, 0.7317, 0.9631], ["B", 0.5617, 0.7671, 0.9249], ["Al", 0.8553, 0.1426, 0.4902], ["B", 0.1142, 0.1327, 0.9453], ["O", 0.459, 0.1661, 0.5703], ["O", 0.5635, 0.9769, 0.5188], ["B", 0.4883, 0.5226, 0.8563], ["O", 0.7343, 0.0869, 0.8213], ["O", 0.9983, 0.5384, 0.5961], ["O", 0.3534, 0.4077, 0.9863], ["O", 0.6803, 0.4656, 0.8091], ["B", 0.6354, 0.5794, 0.471], ["O", 0.0624, 0.7363, 0.8816], ["O", 0.3201, 0.027, 0.5981], ["O", 0.0804, 0.1463, 0.6682], ["O", 0.1945, 0.082, 0.7373], ["Al", 0.57, 0.9661, 0.707], ["B", 0.9785, 0.1659, 0.6495], ["O", 0.6567, 0.1476, 0.9901], ["Al", 0.2785, 0.6669, 0.6016], ["O", 0.9238, 0.8941, 0.4155], ["B", 0.8611, 0.1621, 0.5924], ["Al", 0.843, 0.5666, 0.6109], ["O", 0.854, 0.9914, 0.4811], ["O", 0.7745, 0.35, 0.7064]]}, "structure_after_r2scan": {"lattice_angstrom": [[11.106, 0.0, 0.0], [0.0, 11.106, 0.0], [0.0, 0.0, 33.859]], "sites_fractional": [["Si", 0.0119, 0.9946, 0.3987], ["Ge", 0.2098, 0.2031, 0.4113], ["Si", 0.018, 0.5038, 0.4081], ["Ge", 0.2135, 0.726, 0.4127], ["Si", 0.5227, 0.0234, 0.4093], ["Ge", 0.7369, 0.2273, 0.4037], ["Si", 0.4973, 0.4946, 0.4152], ["Ge", 0.7976, 0.7963, 0.4151], ["Si", 0.1179, 0.361, 0.3698], ["Ge", 0.3741, 0.1216, 0.3702], ["Si", 0.13, 0.8652, 0.364], ["Ge", 0.3729, 0.6188, 0.3742], ["Si", 0.6199, 0.381, 0.3708], ["Ge", 0.8796, 0.1202, 0.3638], ["Si", 0.6259, 0.8725, 0.3738], ["Ge", 0.8798, 0.6279, 0.3728], ["Si", 0.0011, 0.2494, 0.326], ["Ge", 0.2522, 0.9982, 0.3266], ["Si", 0.9994, 0.7458, 0.327], ["Ge", 0.2455, 0.4956, 0.33], ["Si", 0.5002, 0.2509, 0.3292], ["Ge", 0.7406, 0.9948, 0.3275], ["Si", 0.5015, 0.7453, 0.3315], ["Ge", 0.7482, 0.504, 0.3297], ["Si", 0.1223, 0.125, 0.287], ["Ge", 0.3778, 0.375, 0.287], ["Si", 0.1223, 0.625, 0.287], ["Ge", 0.3778, 0.875, 0.287], ["Si", 0.6223, 0.125, 0.287], ["Ge", 0.8778, 0.375, 0.287], ["Si", 0.6223, 0.625, 0.287], ["Ge", 0.8778, 0.875, 0.287], ["Si", 0.0027, 0.0, 0.246], ["Ge", 0.2472, 0.25, 0.246], ["Si", 0.0027, 0.5, 0.246], ["Ge", 0.2472, 0.75, 0.246], ["Si", 0.5027, 0.0, 0.246], ["Ge", 0.7472, 0.25, 0.246], ["Si", 0.5027, 0.5, 0.246], ["Ge", 0.7472, 0.75, 0.246], ["Si", 0.1223, 0.375, 0.205], ["Ge", 0.3778, 0.125, 0.205], ["Si", 0.1223, 0.875, 0.205], ["Ge", 0.3778, 0.625, 0.205], ["Si", 0.6223, 0.375, 0.205], ["Ge", 0.8778, 0.125, 0.205], ["Si", 0.6223, 0.875, 0.205], ["Ge", 0.8778, 0.625, 0.205], ["Si", 0.0027, 0.25, 0.164], ["Ge", 0.2472, 0.0, 0.164], ["Si", 0.0027, 0.75, 0.164], ["Ge", 0.2472, 0.5, 0.164], ["Si", 0.5027, 0.25, 0.164], ["Ge", 0.7472, 0.0, 0.164], ["Si", 0.5027, 0.75, 0.164], ["Ge", 0.7472, 0.5, 0.164], ["Si", 0.1223, 0.125, 0.123], ["Ge", 0.3778, 0.375, 0.123], ["Si", 0.1223, 0.625, 0.123], ["Ge", 0.3778, 0.875, 0.123], ["Si", 0.6223, 0.125, 0.123], ["Ge", 0.8778, 0.375, 0.123], ["Si", 0.6223, 0.625, 0.123], ["Ge", 0.8778, 0.875, 0.123], ["Si", 0.0045, 0.9959, 0.0806], ["Ge", 0.2443, 0.2491, 0.0831], ["Si", 0.9972, 0.5059, 0.0833], ["Ge", 0.2471, 0.7511, 0.0827], ["Si", 0.4974, 0.0101, 0.0809], ["Ge", 0.7518, 0.2433, 0.0796], ["Si", 0.5072, 0.5033, 0.0821], ["Ge", 0.746, 0.7519, 0.0792], ["Si", 0.115, 0.377, 0.0463], ["Ge", 0.3702, 0.1372, 0.0374], ["Si", 0.1206, 0.8644, 0.0387], ["Ge", 0.3896, 0.6386, 0.0429], ["Si", 0.6102, 0.3688, 0.0391], ["Ge", 0.8918, 0.1228, 0.0372], ["Si", 0.6174, 0.8854, 0.0405], ["Ge", 0.8895, 0.6342, 0.0359], ["Si", 0.0021, 0.2722, 0.9995], ["Ge", 0.2524, 0.9873, 0.9999], ["Si", 0.051, 0.7121, 0.9922], ["Ge", 0.2481, 0.5067, 0.013], ["Si", 0.4466, 0.3033, 0.9974], ["Ge", 0.7421, 0.0119, 0.9996], ["Si", 0.4735, 0.7899, 0.0003], ["Ge", 0.7887, 0.4563, 0.0108], ["O", 0.9807, 0.2366, 0.7351], ["O", 0.9413, 0.7782, 0.8113], ["O", 0.8571, 0.3749, 0.5224], ["O", 0.8098, 0.456, 0.6532], ["O", 0.3967, 0.3587, 0.5962], ["O", 0.9568, 0.1649, 0.6093], ["Al", 0.1129, 0.6934, 0.6993], ["B", 0.3033, 0.8238, 0.753], ["Al", 0.7074, 0.9979, 0.7716], ["Al", 0.7484, 0.2987, 0.6521], ["O", 0.1806, 0.6538, 0.5517], ["O", 0.6092, 0.3295, 0.5285], ["O", 0.3778, 0.7354, 0.7601], ["Al", 0.1035, 0.5083, 0.6325], ["Al", 0.4688, 0.9838, 0.9015], ["O", 0.7899, 0.0771, 0.8783], ["Al", 0.873, 0.9967, 0.918], ["O", 0.9512, 0.8891, 0.6206], ["B", 0.4362, 0.1861, 0.7368], ["B", 0.8243, 0.4503, 0.6952], ["Al", 0.6706, 0.9961, 0.551], ["B", 0.3837, 0.8228, 0.5569], ["B", 0.2819, 0.0472, 0.7593], ["O", 0.248, 0.7841, 0.8635], ["B", 0.8467, 0.8473, 0.8], ["O", 0.0804, 0.4019, 0.6669], ["O", 0.5032, 0.7832, 0.8295], ["B", 0.6116, 0.9539, 0.6226], ["O", 0.4557, 0.8226, 0.9058], ["O", 0.4891, 0.5416, 0.8129], ["O", 0.4038, 0.9001, 0.6964], ["O", 0.7946, 0.2539, 0.4552], ["O", 0.8868, 0.5283, 0.7158], ["Al", 0.3852, 0.2971, 0.4797], ["O", 0.348, 0.0529, 0.8809], ["B", 0.3055, 0.9225, 0.6221], ["B", 0.0355, 0.7229, 0.7941], ["O", 0.9396, 0.8745, 0.8949], ["O", 0.5962, 0.6369, 0.5075], ["B", 0.8061, 0.8825, 0.4933], ["O", 0.6157, 0.9466, 0.6612], ["O", 0.1494, 0.1519, 0.897], ["Al", 0.1042, 0.5105, 0.5569], ["O", 0.373, 0.1357, 0.7655], ["B", 0.6072, 0.2186, 0.5142], ["O", 0.5998, 0.9738, 0.8685], ["B", 0.2909, 0.874, 0.6882], ["O", 0.3648, 0.8755, 0.9852], ["O", 0.1985, 0.7763, 0.4616], ["O", 0.5629, 0.6079, 0.4379], ["O", 0.6489, 0.7361, 0.9001], ["O", 0.5095, 0.174, 0.4914], ["Al", 0.1192, 0.191, 0.713], ["Al", 0.3915, 0.7334, 0.8645], ["B", 0.4854, 0.6763, 0.5185], ["O", 0.6306, 0.1176, 0.4196], ["O", 0.9806, 0.1938, 0.8486], ["O", 0.8465, 0.7159, 0.6178], ["O", 0.6225, 0.642, 0.7703], ["O", 0.1031, 0.2292, 0.9682], ["Al", 0.8285, 0.869, 0.588], ["Al", 0.6354, 0.8164, 0.8563], ["O", 0.7033, 0.1415, 0.5214], ["O", 0.0958, 0.0896, 0.4234], ["O", 0.2229, 0.8088, 0.717], ["O", 0.583, 0.9036, 0.7536], ["O", 0.7035, 0.0972, 0.7316], ["O", 0.204, 0.3246, 0.7172], ["O", 0.4945, 0.2456, 0.9563], ["O", 0.4178, 0.585, 0.8768], ["O", 0.1261, 0.592, 0.4209], ["B", 0.5606, 0.1404, 0.9618], ["B", 0.3364, 0.4644, 0.5975], ["O", 0.1833, 0.0291, 0.9552], ["O", 0.0697, 0.3904, 0.528], ["Al", 0.8196, 0.201, 0.7257], ["O", 0.7407, 0.8383, 0.8208], ["O", 0.2068, 0.4578, 0.595], ["O", 0.1511, 0.6075, 0.9846], ["O", 0.8535, 0.1817, 0.6694], ["B", 0.9361, 0.7827, 0.6401], ["O", 0.5731, 0.4377, 0.8674], ["O", 0.4487, 0.3985, 0.447], ["B", 0.9496, 0.3011, 0.7698], ["O", 0.8019, 0.0498, 0.5808], ["O", 0.4909, 0.2945, 0.7276], ["B", 0.5067, 0.0407, 0.4884], ["Al", 0.8282, 0.4058, 0.4707], ["O", 0.3545, 0.3383, 0.528], ["Al", 0.8278, 0.2029, 0.8356], ["O", 0.9985, 0.7593, 0.9509], ["B", 0.4386, 0.0868, 0.5938], ["O", 0.128, 0.6873, 0.8172], ["O", 0.8492, 0.9296, 0.7708], ["O", 0.9994, 0.4065, 0.7797], ["O", 0.1837, 0.1128, 0.8364], ["Al", 0.0037, 0.5302, 0.7491], ["O", 0.7792, 0.7878, 0.4687], ["O", 0.9556, 0.4455, 0.4464], ["O", 0.4683, 0.9928, 0.4537], ["O", 0.9864, 0.7404, 0.6732], ["O", 0.8477, 0.2448, 0.7836], ["B", 0.6028, 0.5496, 0.7955], ["O", 0.3816, 0.574, 0.6022], ["O", 0.5557, 0.048, 0.599], ["O", 0.2638, 0.2296, 0.4585], ["B", 0.5353, 0.2359, 0.6938], ["B", 0.3872, 0.2905, 0.5624], ["O", 0.303, 0.9315, 0.7725], ["O", 0.7317, 0.5081, 0.5801], ["O", 0.8895, 0.3612, 0.9851], ["O", 0.2336, 0.8954, 0.6533], ["B", 0.6704, 0.4056, 0.8437], ["O", 0.9697, 0.1994, 0.5139], ["O", 0.3381, 0.8223, 0.599], ["O", 0.7687, 0.2616, 0.5972], ["O", 0.5291, 0.0386, 0.9436], ["Al", 0.5243, 0.7631, 0.7771], ["O", 0.1786, 0.6439, 0.6456], ["Al", 0.2537, 0.7324, 0.5063], ["O", 0.6693, 0.8829, 0.5958], ["B", 0.2427, 0.0987, 0.8726], ["O", 0.7739, 0.9478, 0.9542], ["B", 0.0001, 0.7814, 0.9098], ["O", 0.033, 0.6866, 0.7546], ["O", 0.7876, 0.8725, 0.5348], ["O", 0.4764, 0.1196, 0.7022], ["O", 0.3821, 0.6438, 0.501], ["O", 0.7426, 0.3165, 0.8552], ["O", 0.9781, 0.0897, 0.9377], ["O", 0.4813, 0.7542, 0.5517], ["B", 0.0875, 0.1588, 0.8588], ["B", 0.148, 0.4172, 0.7003], ["B", 0.1439, 0.7272, 0.8563], ["O", 0.3028, 0.8623, 0.5318], ["B", 0.9752, 0.3171, 0.5226], ["O", 0.5978, 0.2613, 0.6622], ["O", 0.1381, 0.5347, 0.7171], ["O", 0.7171, 0.506, 0.4699], ["B", 0.6947, 0.0446, 0.8557], ["Al", 0.7329, 0.3743, 0.5574], ["O", 0.5459, 0.7298, 0.9628], ["B", 0.5551, 0.7589, 0.924], ["Al", 0.8405, 0.1411, 0.4914], ["B", 0.0958, 0.1196, 0.9442], ["O", 0.4173, 0.1705, 0.5664], ["O", 0.5467, 0.9768, 0.519], ["B", 0.4899, 0.5182, 0.8533], ["O", 0.7027, 0.0865, 0.8174], ["O", 0.9921, 0.5292, 0.5961], ["O", 0.349, 0.4057, 0.9863], ["O", 0.6905, 0.4719, 0.809], ["B", 0.6268, 0.5846, 0.4725], ["O", 0.0627, 0.7041, 0.8856], ["O", 0.3468, 0.0326, 0.6141], ["O", 0.0678, 0.1382, 0.6683], ["O", 0.1867, 0.0738, 0.7376], ["Al", 0.545, 0.9695, 0.7062], ["B", 0.9653, 0.1591, 0.6499], ["O", 0.6514, 0.1453, 0.9889], ["Al", 0.2612, 0.6743, 0.6013], ["O", 0.9281, 0.8906, 0.4182], ["B", 0.8431, 0.1558, 0.5944], ["Al", 0.8375, 0.5584, 0.6113], ["O", 0.8392, 0.9924, 0.48], ["O", 0.7685, 0.3467, 0.708]]}, "definitions": "The barrier for holes is the channel's valence edge less the insulator's, and that for electrons is the insulator's conduction edge less the channel's. By our own rule, the glass's valence edge passes over one filled level for every 20 anions, which in oxides usually puts it 0.2 to 0.7 eV under the highest, and with nitrogen can put it further. Its conduction edge passes over up to as many empty levels that are spread over fewer than ten atoms.", "run_times": ["r²SCAN and HSE06 on the channel's crystal in our DFT code (8 atoms): 40 s on 16 vCPUs (AMD EPYC).", "melt, quench and vibrations of the glass with PET-MAD, 6 runs (125 atoms): 2,730 to 4,845 s each on 4 vCPUs (AMD EPYC).", "r²SCAN relaxation of the glass in our DFT code, 6 runs (125 atoms): 120 to 436 s each on 16 vCPUs (AMD EPYC, Intel Xeon).", "levels of the glass in our DFT code, once with HSE06 and twice with dielectric-dependent PBE0, 6 runs (125 atoms): 251 to 324 s each on 16 vCPUs (AMD EPYC, Intel Xeon).", "melt and quench of the insulator on the channel with PET-MAD, 10 runs (254 atoms): 1,006 to 1,495 s each on 16 vCPUs (AMD EPYC).", "r²SCAN relaxation of the stack in our DFT code, 10 runs (254 atoms): 217 to 470 s each on 16 vCPUs (AMD EPYC, Intel Xeon)."]}